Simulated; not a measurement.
{"formula": "Sn3N4", "space_group": "Fd-3m", "property": "relaxed structure and ground state", "method": {"name": "PBEsol", "program": "dft", "in_general": "The crystal is relaxed with density functional theory in a plane-wave PAW code, using PBEsol, a GGA functional, with spin. DFT starts from a learned potential's guess (PET-MAD or PET-OMat) where that lies near the starting structure, and from the starting structure too where the guess goes far. A few collinear magnetic orders are tried wherever a moment survives, and the relaxation keeps the starting symmetry unless such an order lowers it. All this is at 0 K, for perfectly ordered crystals, without zero-point energy, spin–orbit coupling, a Hubbard U or long-range dispersion forces."}, "structure": {"origin_choice": 2, "cell": {"a": 9.041}, "sites": [["Sn", "8a", 0.125, 0.125, 0.125], ["Sn", "16d", 0.5, 0.5, 0.5], ["N", "32e", 0.2589, 0.2589, 0.2589]], "relaxed_in": "PBEsol", "starting_structure": "a calculated one from the Materials Project", "before_relaxation": {"space_group": "Fd-3m", "origin_choice": 2, "cell": {"a": 9.048}, "sites": [["Sn", "8a", 0.125, 0.125, 0.125], ["Sn", "16d", 0.5, 0.5, 0.5], ["N", "32e", 0.259, 0.259, 0.259]]}}, "values": {"volume_Å3_per_atom": 13.2, "density_g_per_cm3": 7.41, "formation_energy_eV_per_atom": 0.087, "band_gap_eV": 0.48, "least_direct_gap_eV": 0.48, "magnetic_order": "none"}, "notes_on_the_results": {"notes": ["Relaxed Sn₃N₄: space group Fd-3m, 14 atoms in the primitive cell, 13.20 Å³ per atom, 7.41 g/cm³", "Neighbours: Sn1 has 4 N at 2.10 Å [SnN₄ tetrahedron]. Sn2 has 6 N at 2.18 Å [SnN₆ octahedron, angles 86 to 94°]. N has 4 Sn (1 at 2.10 and 3 at 2.18 Å). The shortest Sn–Sn distance is 3.20 Å.", "Formation energy: 0.087 eV per atom, from white Sn (space group I4_1/amd; PBEsol puts this form 26 meV per atom lower than grey Sn) and N₂ molecules.", "Magnetism: no moments survive from a start with parallel spins.", "Band gap (PBEsol): 0.48 eV, direct, at Γ."]}, "run_times": {"this_calculation": ["PBEsol single point, 2 runs (14 atoms): 4 s (4×4×4 k-mesh, spin-polarised) and 4 s (6×6×6 k-mesh) on 4 vCPUs (AMD EPYC).", "PBEsol relaxation (14 atoms, 5×5×5 k-mesh, 4 steps): 5 s on 4 vCPUs (AMD EPYC).", "PBEsol single point with band energies, 2 runs (14 atoms, 5×5×5 k-mesh): 3 s (bands at 2 k-points) and 5 s (bands at 47 k-points) on 4 vCPUs (AMD EPYC).", "Together these used 84 vCPU-seconds."]}}